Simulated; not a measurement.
{"film": "amorphous In–Hf–Zn oxide (In:Hf:Zn = 3:1:2)", "defect": "one H in an oxygen vacancy", "series": "Single H atoms in oxygen vacancies in amorphous In–Hf–Zn oxide (In:Hf:Zn = 3:1:2), from site to site", "method": "Plane-wave PAW DFT in our DFT code, at the one k-point (¼, ¼, ¼) and at the film's own fixed lattice. r²SCAN found the structures, with the middle of a smooth cutoff at 330 eV in the searches and then at 540 eV. HSE06, DD-PBE0 and HISS are single points at those structures, at 510 eV. DD-PBE0 has 1/ε∞ = 0.251 of exact exchange, by the film's calculated ε∞, and HISS is a double range-separated hybrid. An even number of electrons was relaxed without spin, and then tested for a lower magnetic state in r²SCAN, but in the hybrids only at saddles with a narrow gap. \"HSE06, relaxed\" is no single point, but has each structure converged again in HSE06. At each charge DFT relaxed starting structures about the site, and for a full shell that stayed there a learned potential proposed more. The lowest form at the site was taken, which needn't be the lowest in the cell. Where hops were searched, it then settled, step by step, into any lower minimum that it reaches with its electrons kept, either over less than 0.2 eV or, if that minimum is no hop away, by a way no higher than its lowest hop. Values are for the settled form unless they say otherwise. Only forms with the H on metal were searched, and a hydroxyl beside trapped electrons may lie lower, as one did by 1.1 eV in r²SCAN in a cell of amorphous SnO₂. Further electrons count as the defect's if a metal within 4.2 Å of the H has a good share of them, so their trap may be a new bond beside it. Some starts at −1 moved metals, an O or the H by 1 to 3 Å to make room for one, and how fast such a form arises is unknown. The learned potential followed up only the first round of those starts, and only where that gave a new or lower form. A formation energy has the Fermi level at the conduction edge, counts O from ½O₂ and H from ½H₂ at rest, and has Kumagai and Oba's correction for a charge's images. A level (q/q′) is the Fermi level at which those charges tie. Levels are counted from the same method's conduction edge in the perfect cell, with its atoms at rest, so a negative one is in the gap and a positive one in the band. That edge is at Γ, from a 2×2×2 mesh. Electrons that spread over more than a quarter of the atoms are the band's, and give no value. Atoms' shares and charges, lengths and harmonic wavenumbers are r²SCAN's. A free energy adds the ideal gas and three modes for each atom that comes or goes, and no other change in the film's vibrations or edges. To see whether the glass itself had relaxed, each full shell's form was undone, with any missing O put back in the best of up to 25 holes. A form one hop away wasn't, and may include such a gain. It's the end of one of the lowest few hops, and others may end lower. A metal counts as bonded to O and to H within 2.65 and 2.45 Å for In, 2.75 and 2.45 Å for Hf and 2.5 and 2.25 Å for Zn. A bond to O is broken or made if it passes that by 0.15 Å on both sides. Coordinates are in Å from the O, the vacant site, the H or the middle of two H.", "film's_making": "The film is modelled by 6 cubic and periodic cells of 145 atoms, with no surface and no hydrogen of their own. They're fully oxidised (In at +3, Hf at +4, Zn at +2), so no cation dopes them, and they have no carriers. A learned potential cooled each from a melt, at 30 K/ps from 1,900 to 700 K, at no pressure. Its cations began mixed at random, and cells so small can't show whether they would separate. 1 more of this film's cells was dropped for beginning to crystallise. r²SCAN relaxed the cells to zero pressure, though a cube keeps a shear stress, mostly of 1 to 2 GPa, and aged them: it put a vacancy (neutral, and +2) or a proton at each O, or a hydride beside each metal atom, relaxed, undid that and relaxed again, and kept forms that were over 0.04 eV lower with no O–O or metal–metal bond. A wider search can still find lower ones. A sputtered or ALD film isn't made so, and its structure may differ.", "known_errors": "A random sample of defects was repeated, across some tens of amorphous oxides of In or Sn with various other cations. At the same structures, 34 r²SCAN levels differed in VASP by 0.03 eV, and 70 formation energies by 0.05 (root mean squares; 2 and 4% of the gap). From each method's conduction edge, 136 levels lay on average 0.53 eV higher in r²SCAN than in the RPA with G₀W₀'s edge, and 0.38 higher in HSE06 (20 and 14% of G₀W₀'s gap). DD-PBE0's and HISS's differed from the RPA's by 2 and 4% of it (root mean squares), though their gaps are 19 and 23% wider. None of those was a one-electron level, or that of a hydroxyl's own search. The following tests are of the same methods in amorphous In–Ga–Zn oxides, and not in this film. At 34 sites r²SCAN's search was repeated with twice the effort and another seed. Of their 60 forms, 49 kept their energy within 0.05 eV. Seven came out lower, by up to 0.4 eV (about 30% of r²SCAN's gap), and four higher, by up to 0.75. Forms in five compositions were relaxed again in cells eight times as large, in r²SCAN at the lower cutoff and with no new search. Some bare vacancies then gave their electrons to the band, and fell by 0.4 to 1.5 eV (30% of r²SCAN's gap or more), so the small cell can hold forms that a film wouldn't. They were all three neutral ones whose filled level lay within 0.3 eV of the conduction edge, three of 13 from there to 0.7, and seven of nine at +1 within 0.6, but none of 13 deeper forms. With electrons kept at the defect, 39 levels moved by 0.05 eV (root mean square; 4% of that gap), and 81 formation energies by 0.06, but 20 others, in which more than five atoms move over 0.5 Å, by 0.18 (15%). Those tests were made before starts that rearrange the film were added at −1. With about twice the starts, that form's energy then stayed within 0.05 eV at 11 of 16 sites, fell at two, by up to 0.7 eV (about half of r²SCAN's gap), and rose at three, by up to 0.5. In cells eight times as large, 20 forms with two electrons trapped beside one H were relaxed again too. Five of the nine whose filled level lay over r²SCAN's conduction edge or within 0.3 eV of it gave them to the band, but none of 11 deeper ones. With their electrons kept, their levels moved by 0.05 eV (root mean square; 3% of r²SCAN's gap).", "lab_check": "Nothing that this method gives for defects in this film has been checked against measurements. Against six measured amorphous oxides with Sn or Mg, HSE06's gaps were on average 31% too narrow, and HISS's and DD-PBE0's 12 and 15% off (root mean squares). What follows is of the same method in oxides of In, Ga and Zn alone. We found no measured thermodynamic level or formation energy of this defect in an amorphous film, so those and their trends with composition are unchecked. In crystalline ZnO, r²SCAN makes H on an O site a shallow donor, as is observed. Five of hydrogen's harmonic wavenumbers in crystalline ZnO and In₂O₃ were 5.3% from measured ones in r²SCAN (root mean square, with the stretches' anharmonicity taken out), which just misses our bar of 5%. This defect's two were 8% low and 5% high. HSE06's gap of amorphous InGaZnO₄ is 21% under measured ones, and DD-PBE0's and HISS's are 8 to 9% over.", "cell": {"atoms": "In30 Hf10 Zn20 O85", "side_Å": 12.23, "film's_density_g/cm³": 7.16}, "site": "cell 6, site 97 (In2Zn2), an O that was chosen at random, apart from its cell's others", "that_O_in_the_perfect_film": {"its_metals_(and_how_many_O_each_has)": "Zn at 1.96 Å (4 O), In at 2.11 Å (6 O), In at 2.13 Å (6 O), Zn at 2.18 Å (5 O)", "Bader_charge_e": -1.31, "electron's_potential_energy_over_the_mean_at_O_eV": 0.37, "atoms_within_3.5_Å_xyz": "O 0.00 0.00 0.00; Zn 0.23 1.76 -0.83; In 1.57 -1.41 0.12; In -1.65 -1.35 0.09; Zn 0.10 0.39 2.15; O -2.05 -0.12 1.87; O 1.53 -1.00 2.17; O -0.53 2.21 1.74; O -0.02 -2.88 0.39; O 0.88 0.94 -2.62; In -2.40 1.75 0.87; O -1.35 -2.02 -1.94; O -1.54 2.53 -1.04; O -3.16 0.26 -0.54; O 3.19 -0.02 -0.47; O 1.44 -2.12 -1.99; In -0.03 -0.86 -3.13; O 1.98 2.60 -0.60"}, "cell's_gap_eV": {"r²SCAN": 1.26, "HSE06": 2.25, "DD-PBE0": 2.96, "HISS": 3.13, "HSE06, relaxed": 2.32}, "calculated_static_permittivity_in_the_correction": 17.2, "charges": [{"charge": "+1", "starting_structures": "26", "hydrogen_is": "H on metal", "hydrogen": [{"nearest_O_Å": 2.657, "its_metals": "Zn at 1.91 Å (4 O), In at 2.09 Å (5 O), In at 2.17 Å (5 O)", "Bader_charge_e": -0.52}], "from_the_chosen_site_Å": 0.17, "film's_change": {"furthest_move": "O by 0.30 Å", "bonds_made": "1 Zn–O"}, "atoms_within_3.5_Å_xyz": "H 0.00 0.00 0.00; Zn 0.21 1.82 -0.54; In 1.56 -1.36 0.30; In -1.68 -1.35 0.28; Zn 0.13 0.54 2.49; O 0.82 0.96 -2.34; O -1.87 -0.06 2.01; O -0.43 2.21 1.65; O -0.03 -2.76 0.59; O 1.54 -0.74 2.27; O -1.34 -1.96 -1.75; O 1.40 -2.06 -1.81; O -1.58 2.50 -0.90; In -0.03 -0.83 -3.02; O 3.17 -0.01 -0.30; In -2.45 1.78 1.01; O -3.18 0.24 -0.34; O 1.97 2.60 -0.39", "H's_wavenumbers_cm⁻¹": [1037, 859, 754], "formation_energy_eV": {"r²SCAN": 3.05, "HSE06": 3.04, "DD-PBE0": 3.37, "HISS": 3.67, "HSE06, relaxed": 3.06}, "of_which_the_images'_correction_in_r²SCAN_eV": 0.09, "to_add_for_a_free_energy_eV": {"for its O, against 0.2 bar of O₂": {"100 °C": -0.39}, "for its H, against 0.05 bar of H₂": {"100 °C": 0.28}, "note": "Those two gases can't be in equilibrium together. In H₂, water sets a far lower potential for O, which wasn't calculated."}}, {"charge": "0", "starting_structures": "11, of which 8 gave electrons to the conduction band", "hydrogen_is": "H on metal", "hydrogen": [{"nearest_O_Å": 2.635, "its_metals": "In at 1.95 Å (5 O), In at 2.14 Å (6 O)", "Bader_charge_e": -0.51}], "trapped_electrons": {"of_the_highest_filled_level": "In with 4 O has 21% (and gains 0.36 e), Zn with 3 O has 18% (and gains 0.25 e)", "closest_of_those_metals": "In–Zn at 2.91 Å, against 3.31 in the perfect film"}, "from_the_chosen_site_Å": 0.16, "film's_change": {"furthest_move": "O by 2.05 Å", "move_over_0.5_Å": "10 O, 2 Zn, 1 Hf and 1 In", "bonds_broken": "5 In–O, 2 Hf–O and 4 Zn–O", "bonds_made": "6 In–O and 5 Zn–O"}, "trapped_electrons'_Kohn–Sham_level_eV": {"r²SCAN": -0.41, "HSE06": -0.93, "DD-PBE0": -1.62, "HISS": -1.45, "HSE06, relaxed": -0.97}, "formation_energy_eV": {"r²SCAN": 4.71, "HSE06": 4.66, "DD-PBE0": 4.68, "HISS": 5.16, "HSE06, relaxed": 4.65}}, {"charge": "−1", "starting_structures": "127, of which 79 gave electrons to the conduction band, 3 went to another place or bonding, 4 trapped their charge elsewhere in the film and 2 were passed over, as undoing such a form left the glass itself lower", "hydrogen_is": "H on metal", "hydrogen": [{"nearest_O_Å": 2.677, "its_metals": "Zn at 1.77 Å (4 O), In at 2.04 Å (5 O), In at 2.42 Å (4 O)", "Bader_charge_e": -0.52}], "trapped_electrons": {"of_the_highest_filled_level": "In with 4 O has 18% (and gains 0.61 e), In with 4 O has 16% (and gains 0.53 e)", "closest_of_those_metals": "In–In at 2.80 Å, against 3.39 in the perfect film"}, "from_the_chosen_site_Å": 0.22, "film's_change": {"furthest_move": "O by 1.81 Å", "move_over_0.5_Å": "2 O and 2 In", "bonds_broken": "2 In–O", "bonds_made": "1 In–O and 1 Hf–O"}, "atoms_within_3.5_Å_xyz": "H 0.00 0.00 0.00; Zn 0.09 1.67 -0.57; In 1.43 -1.44 0.23; In -1.93 -1.45 0.20; Zn -0.01 0.44 2.40; O 0.72 0.88 -2.43; O 1.37 -0.89 2.23; O -0.60 2.13 1.66; O -2.00 -0.17 1.94; O -0.18 -2.85 0.46; O -1.69 2.35 -0.94; O 1.38 -2.06 -1.84; O 3.07 -0.10 -0.31; O 1.84 2.50 -0.44; In -0.07 -0.92 -3.11; In -2.60 1.72 0.99", "H's_wavenumbers_cm⁻¹": [1247, 819, 671], "trapped_electrons'_Kohn–Sham_level_eV": {"r²SCAN": -0.5, "HSE06": -1.05, "DD-PBE0": -1.72, "HISS": -1.53, "HSE06, relaxed": -1.1}, "formation_energy_eV": {"r²SCAN": 4.56, "HSE06": 4.12, "DD-PBE0": 3.82, "HISS": 4.17, "HSE06, relaxed": 4.09}, "of_which_the_images'_correction_in_r²SCAN_eV": 0.02, "to_add_for_a_free_energy_eV": {"for its O, against 0.2 bar of O₂": {"100 °C": -0.39}, "for its H, against 0.05 bar of H₂": {"100 °C": 0.28}, "note": "Those two gases can't be in equilibrium together. In H₂, water sets a far lower potential for O, which wasn't calculated."}}], "level_(+1/−1)_from_the_conduction_edge_eV": {"r²SCAN": 0.76, "HSE06": 0.54, "DD-PBE0": 0.23, "HISS": 0.25, "HSE06, relaxed": 0.51}, "stable_charge_at_the_conduction_edge,_before_any_hop": {"r²SCAN": "+1", "HSE06": "+1", "DD-PBE0": "+1", "HISS": "+1", "HSE06, relaxed": "+1"}, "those_methods_agree_on_it": true, "formation_energy_of_this_site's_vacancy_with_no_H,_before_any_settling_elsewhere,_by_charge_eV": {"+2": {"r²SCAN": 3.49, "HSE06": 3.61, "DD-PBE0": 4.27, "HISS": 4.6, "HSE06, relaxed": 3.65}, "0": {"r²SCAN": 3.77, "HSE06": 3.66, "DD-PBE0": 3.71, "HISS": 4.36, "HSE06, relaxed": 3.6}}, "energy_of_filling_it_from_H₂,_for_each_H,_with_electrons_at_the_conduction_edge_eV": {"from charge 0 to +1": {"r²SCAN": -0.72, "HSE06": -0.62, "DD-PBE0": -0.35, "HISS": -0.7, "HSE06, relaxed": -0.54}, "from charge +2 to +1": {"r²SCAN": -0.44, "HSE06": -0.57, "DD-PBE0": -0.9, "HISS": -0.94, "HSE06, relaxed": -0.6}}, "notes": ["At charge 0, in r²SCAN, the highest filled level lies over the conduction edge or within 0.6 eV of it, so in a larger cell the band may take its electrons."], "note_on_the_runs": "A run of rough relaxations has up to four, with the time of all and the steps of the longest.", "run_times": ["rough r²SCAN relaxations of a search, in our DFT code, 77 runs (145 atoms): 80 to 1,845 s each on 4 vCPUs (AMD EPYC, AMD EPYC 9755, Intel Xeon).", "relaxations with a learned potential, and not DFT, 2 runs (145 atoms): 6 to 8 s each on one shared H100.", "r²SCAN relaxation and single point, in our DFT code, 6 runs (145 atoms): 219 to 874 s each on 8 vCPUs (AMD EPYC, AMD EPYC 9755, Intel Xeon).", "single points in HSE06, DD-PBE0, HISS, with the search for lower states, in our DFT code, 5 runs (145 atoms): 46 to 170 s each on one H100.", "HSE06 relaxation and single point, in our DFT code, 5 runs (145 atoms): 23 to 61 s each on one H100.", "single points in HSE06, DD-PBE0, HISS, with the search for lower states, in our DFT code (145 atoms): 3,383 s on 16 vCPUs (AMD EPYC).", "HSE06 relaxation and single point, in our DFT code (145 atoms): 1,476 s on 16 vCPUs (AMD EPYC).", "r²SCAN force constants by finite differences, in our DFT code, 3 runs (145 atoms): 177 to 319 s each on 8 vCPUs (AMD EPYC, AMD EPYC 9755, Intel Xeon).", "the molecule O₂ in each method, in our DFT code (2 atoms): 559 s on 8 vCPUs (Intel Xeon).", "the molecule H₂ in each method, in our DFT code (2 atoms): 128 s on 8 vCPUs (AMD EPYC).", "single points in r²SCAN, HSE06, DD-PBE0, HISS, with the search for lower states, in our DFT code (145 atoms): 132 s on one H100.", "single points in HSE06, with the search for lower states, in our DFT code (145 atoms): 41 s on one H100."]}